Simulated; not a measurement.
{"material": "amorphous W₇₅Hf₁₁Ni₈Si₆", "nominal_atomic_percent": {"Hf": 11.0, "Ni": 8.0, "Si": 6.0, "W": 75.0}, "how_its_cells_were_made": "The learned potential PET-MAD-S 1.6 cooled 6 melts of about 100 atoms (starting temperature 3600 to 3800 K) at 39 to 42 K/ps, with its pressure corrected to DFT's, to 45% of their starting temperature, and then to 300 K in a few ps. VASP, in r²SCAN at one k-point, without spin, then relaxed each glass's atoms and volume at 0 K. So fast a quench leaves more disorder than a real glass has, and the composition may really crystallise or unmix.", "cells": 6, "density": {"method": "The volume that VASP's r²SCAN gave after the learned potential's quench.", "known_error": "Against 31 measured amorphous metals it was 3% high on average, and its root-mean-square error in a change was 9%.", "g_per_cm3": 16.7}, "resistivity": {"method": "Calculated by the Kubo–Greenwood formula, in r²SCAN without spin, by our plane-wave PAW DFT code, at 500 eV on a shifted 3×3×3 mesh. The formula's delta function is broadened to a half-width of 0.1 eV at 1/e of its height. The cells' conductivities are averaged over the axes and then over the cells. The structure is VASP's relaxed one, with no thermal motion, so the temperature enters only by the Fermi function. Spin–orbit coupling, localisation beyond the cell, and a real sample's impurities, voids and surfaces are left out.", "known_error": "It narrowly missed our bar on 93 measured amorphous metals with under 40% of Mn, Fe and Co. It was about 10% low on average, and the root-mean-square error of the logarithm was 26% (32% among films), against 53% for one constant. By a split made afterwards, the 71 that are based on transition metals give 21% against 28%, with 83% of clearly different pairs in the right order, where our bar is 85%. All ten that measure over 300 µΩ cm came out at 0.4 to 0.7 of that. Only one of the 93 held nitrogen, and none was a boride or phosphide of an early transition metal.", "numerical_tests": "In tests on other cells, a 4×4×4 mesh moved seven resistivities by −2 to +7%. In PBEsol, 200 atoms moved three glasses' by about 1%, and raised a better conductor's by 19%. Our own sum on VASP's matrix elements agreed within 3% in three cells, in r²SCAN and PBEsol.", "cautions": ["Some of these results are doubtful; see the notes after them."], "at_300_k_microohm_cm": 159.0, "its_standard_error_over_the_cells": 3.0, "by_cell_microohm_cm": {"1": 164.0, "2": 171.0, "3": 156.0, "4": 159.0, "5": 158.0, "6": 149.0}, "at_other_broadenings_microohm_cm": {"0.05 eV": 162.0, "0.2 eV": 155.0, "0.4 eV": 147.0}, "notes_on_the_results": {"cautions": ["In cell 3, Bragg reflections are stronger than in most of our glasses, and such partial order can lower the resistivity.", "In cells 1, 2 and 5, the program found no broadening at which the conductivity is level at 300 K.", "Among the checked alloys that were calculated at 100 to 200 µΩ cm, one constant did as well as this method (22%), so a small difference from another such alloy may not be real."]}}, "thermal_conductivity": {"method": "The electrons' part is from the same Kubo–Greenwood sums, in r²SCAN without spin, by our plane-wave PAW DFT code. The vibrations' part is by the harmonic theory of Allen and Feldman, in r²SCAN without spin, by our plane-wave PAW DFT code. That relaxed the atoms of cells 1 and 2 again, and found the force constants by perturbation theory, at 500 eV and Γ with the levels smeared by 0.2 eV. They were interpolated to 4×4×4 wavevectors, and the theory's delta function was given a standard deviation of 0.45 to 0.46 meV. The structure is frozen at every temperature. Anharmonicity and the long free paths of sound waves are left out.", "known_error": "It failed our check on 17 totals from laboratories, with a root-mean-square error of the logarithm of 44%, against 42% for a guess from one resistivity for all. Without one paper's three Fe–Sn films, whose values are indirect, those are 27 and 39%. By a split made afterwards, the seven non-magnetic ones, all bulk glasses of Zr or Pd, give 9 and 15%, but are too few to judge by. The electrons' part has the resistivity's error. In five non-magnetic glasses the vibrations' part was 0.4 to 0.8 of what the measured total leaves after the Wiedemann–Franz law. Only room temperature was compared.", "total_at_300_k_w_per_m_k": 5.26, "electrons_part_at_300_k_w_per_m_k": 4.71, "their_lorenz_number_v2_per_k2": 2.5e-08, "vibrations_part_at_300_k_w_per_m_k": 0.54, "total_by_temperature_w_per_m_k": {"100 K": 1.98, "150 K": 2.82, "200 K": 3.63, "250 K": 4.44, "300 K": 5.26, "400 K": 6.9, "500 K": 8.55, "600 K": 10.2}}, "thermopower": {"method": "The same Kubo–Greenwood sums, in r²SCAN without spin, by our plane-wave PAW DFT code.", "known_error": "It isn't converged in the mesh or the broadening, and halving or doubling that flipped its sign in about a third of 270 alloys. In three papers' nine glasses, eight of them based on Ca or Ga, its sign was right, and its root-mean-square error was 4 µV/K, against 6 for guessing zero. It didn't follow their changes with composition.", "at_300_k_microvolt_per_k": 0.9, "its_standard_error_over_the_cells": 0.8, "at_other_broadenings_microvolt_per_k": {"0.05 eV": 2.7, "0.2 eV": 1.2}}, "density_of_states": {"method": "Our sums over the same levels, in r²SCAN without spin, by our plane-wave PAW DFT code, each broadened by exp(−x²/s²) with s = 0.15 eV, and counting both spins.", "known_error": "It wasn't checked against measurements. A measured Sommerfeld coefficient is larger than the bare one, by the electrons' coupling to vibrations and spins.", "at_the_fermi_level_per_ev_and_atom": 0.68, "bare_sommerfeld_coefficient_mj_per_k2_and_mole_of_atoms": 1.6, "by_depth_below_the_fermi_level_per_ev_and_atom": {"0.5 eV": 0.81, "1 eV": 0.93, "1.5 eV": 1.07, "2 eV": 1.2, "2.5 eV": 1.32, "3 eV": 1.3, "3.5 eV": 1.05, "4 eV": 0.73, "4.5 eV": 0.7, "5 eV": 0.76, "5.5 eV": 0.6, "6 eV": 0.33, "6.5 eV": 0.22, "7 eV": 0.15, "7.5 eV": 0.12, "8 eV": 0.08}}, "thermodynamics": {"method": "Our harmonic sums over the modes of cells 1 and 2, in r²SCAN without spin, by our plane-wave PAW DFT code, at constant volume and with no part for electrons or spins.", "known_error": "They weren't checked against measurements. They leave out anharmonicity, expansion, the glass transition and the configurational entropy.", "heat_capacity_j_per_g_k": {"100 K": 0.105, "150 K": 0.127, "200 K": 0.136, "250 K": 0.142, "300 K": 0.145, "400 K": 0.148, "500 K": 0.149, "600 K": 0.15}, "vibrational_entropy_at_300_k_j_per_k_and_mole_of_atoms": 36.8, "zero_point_energy_mev_per_atom": 27.8}, "run_times": ["r²SCAN ground state and Kubo–Greenwood sums in our DFT code, 6 runs (100 atoms): 369 to 426 s each on 16 vCPUs (AMD EPYC).", "r²SCAN relaxation, perturbation theory and Allen–Feldman sums in our DFT code, 2 runs (100 atoms): 939 to 943 s each on 16 vCPUs (AMD EPYC)."]}